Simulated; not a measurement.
{"formula": "SrCu6Ga6", "space_group": "Immm", "property": "Bader charges", "method": {"name": "r²SCAN, with Bader's analysis of the density", "program": "our DFT code", "known_error": "In our tests on over 100 crystals, our DFT code's and VASP's mean charges of an element differed by 0.01 e in the median, and by about 0.3 e at most, in perchlorates, where our DFT code's match a calculation with all the electrons."}, "notes": ["Sites are numbered by element in the order of the structure's list, and are given only where an element's atoms differ by 0.05 e or more.", "A Bader charge is not an oxidation state: in a salt it's usually smaller, and in an alloy it also counts how the atoms share the space.", "Our own script averages the atoms' charges, and gives any maximum of the density on a bond between two like atoms of a non-metal or metalloid to those atoms.", "Electrons between the atoms, as in an electride, count as an atom's unless the density has a maximum there."], "values": {"mean_charges_e": {"Sr": 1.26, "Cu": -0.21, "Ga": 0.0}, "charges_of_unlike_sites_e": {"Ga1": -0.03, "Ga2": 0.07, "Ga3": -0.05}, "mean_basin_volumes_Å3": {"Sr": 16.5, "Cu": 13.6, "Ga": 15.9}}, "structure": {"cell": {"a": 5.065, "b": 8.659, "c": 8.802}, "sites": [["Sr", "2a", 0, 0, 0], ["Cu", "4h", 0, 0.2603, 0.5], ["Cu", "8k", 0.25, 0.25, 0.25], ["Ga", "4g", 0, 0.3494, 0], ["Ga", "4i", 0, 0, 0.3517], ["Ga", "4j", 0.5, 0, 0.2088]], "relaxed_in": "r²SCAN", "starting_structure": "a calculated one from the Alexandria database"}, "ground_state": {"method": "r²SCAN", "program": "our DFT code", "energy_above_hull_meV_per_atom": 42, "magnetic_order": "none"}, "run_times": {"this_property": ["Our DFT code, r²SCAN single point with Bader charges (13 atoms, 500 k-points): 22 s on 16 vCPUs (AMD EPYC)."]}}